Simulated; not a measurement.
{"formula": "C16H12BrMnN2O3S", "space_group": "P-1", "property": "magnetic ground state among collinear orders", "method": {"name": "r²SCAN+rVV10", "program": "dft", "known_error": "On insulators without a U in our tests, it told rightly whether a magnet has a net moment or is an antiferromagnet in 124 of 135, missed measured ordered moments by 0.4 μB on average, and gave an order to 9 of 22 that really have none. Its competing phases and elements may have used any of our builds. Put on one zero, their energies agreed within 0.13 meV per atom in nine of ten, but about one magnetic run in fifty ended in another state."}, "caution": "Some of these results are doubtful; see the notes after them.", "values": {"magnetic_order": "none", "kind_of_order_is_decided_in_this_method": true, "net_moment_μB_per_formula_unit": 0.0}, "structure": {"cell": {"a": 7.425, "b": 9.078, "c": 12.777, "alpha": 95.83, "beta": 91.49, "gamma": 104.46}, "sites": [["N", "2i", 0.0466, 0.3956, 0.2768], ["N", "2i", 0.1917, 0.2597, 0.4126], ["H", "2i", 0.0926, 0.7657, 0.0507], ["H", "2i", 0.1134, 0.5992, 0.3774], ["H", "2i", 0.2409, 0.3186, 0.9983], ["H", "2i", 0.2713, 0.0698, 0.4543], ["H", "2i", 0.2701, 0.6043, 0.558], ["H", "2i", 0.2966, 0.6804, 0.7998], ["H", "2i", 0.3604, 0.9029, 0.1468], ["H", "2i", 0.4234, 0.1948, 0.6242], ["H", "2i", 0.3966, 0.778, 0.036], ["H", "2i", 0.4201, 0.4669, 0.6815], ["H", "2i", 0.4394, 0.5455, 0.9258], ["H", "2i", 0.4322, 0.1595, 0.8582], ["Mn", "2i", 0.05, 0.1709, 0.2717], ["C", "2i", 0.0079, 0.6692, 0.0846], ["C", "2i", 0.0259, 0.5305, 0.8017], ["C", "2i", 0.0472, 0.9794, 0.2958], ["C", "2i", 0.0887, 0.8975, 0.8482], ["C", "2i", 0.089, 0.5945, 0.1557], ["C", "2i", 0.1144, 0.4791, 0.3637], ["C", "2i", 0.1812, 0.3795, 0.9436], ["C", "2i", 0.1945, 0.4082, 0.442], ["C", "2i", 0.2133, 0.5826, 0.8334], ["C", "2i", 0.2526, 0.1908, 0.1992], ["C", "2i", 0.2738, 0.1881, 0.4783], ["C", "2i", 0.273, 0.4858, 0.5382], ["C", "2i", 0.2921, 0.5065, 0.9038], ["C", "2i", 0.3588, 0.2594, 0.5749], ["C", "2i", 0.3566, 0.4097, 0.6061], ["C", "2i", 0.4189, 0.8074, 0.121], ["O", "2i", 0.0453, 0.8587, 0.3165], ["O", "2i", 0.1749, 0.9473, 0.9258], ["O", "2i", 0.3793, 0.1975, 0.1475], ["S", "2i", 0.3283, 0.6457, 0.1913], ["Br", "2i", 0.2535, 0.8727, 0.6323]], "relaxed_in": "r²SCAN+rVV10", "starting_structure": "a measured one from the Crystallography Open Database"}, "ground_state": {"method": "r²SCAN+rVV10", "program": "dft", "energy_above_hull_meV_per_atom": 277}, "notes_on_the_results": {"notes": ["Its volume ends 8% smaller and its cell's c ends 6% shorter than in the measured structure from which it began. The calculation leaves out thermal and zero-point expansion.", "No lower state came from starting with parallel or opposed spins.", "In our tests on crystals of molecules, so narrow a gap in r²SCAN+rVV10 was typically 25 to 40% narrower than HSE06's."]}}